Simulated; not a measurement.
{"formula": "Na3PuBr7", "space_group": "Cm", "property": "altermagnetism and spin splitting", "method": {"name": "r²SCAN+U (U = 1 eV on Pu)", "program": "dft", "known_error": "Its classing of a given order agreed with a second analysis for all 137 antiferromagnets in our tests, so it is as sure as the calculated order and structure."}, "notes": ["These values belong to the calculated collinear order, which may well not be the real one, and another order would have others.", "The values leave out spin–orbit coupling.", "The remaining notes are on the crystal's structure and ground state.", "The moments on plutonium are the spins alone, without the orbital moment, which opposes the spin and is usually as large or larger. The real moments on plutonium, and their order, may be quite different, or they may vanish.", "r²SCAN+U can choose the wrong magnetic order, or give one to a crystal that really has none."], "caution": "The crystal's structure or ground state is in some doubt; see the notes after the results.", "values": {"is_altermagnet": false, "largest_spin_moment_within_a_sphere_μB": 4.03}, "structure": {"cell": {"a": 11.351, "b": 9.918, "c": 7.368, "beta": 108.36}, "sites": [["Na", "2a", 0, 0, 0], ["Na", "4b", 0.0851, 0.2767, 0.653], ["Pu", "2a", 0.5903, 0, 0.1678], ["Br", "2a", 0.0915, 0, 0.6939], ["Br", "2a", 0.4469, 0, 0.4098], ["Br", "2a", 0.7268, 0, 0.9054], ["Br", "4b", 0.2364, 0.3055, 0.3924], ["Br", "4b", 0.4439, 0.197, 0.9341]], "relaxed_in": "r²SCAN+U (U = 1 eV on Pu)", "starting_structure": "a calculated one from the Alexandria database"}, "ground_state": {"method": "r²SCAN+U", "program": "dft", "energy_above_hull_meV_per_atom": 65, "magnetic_order": "antiferromagnetic", "kind_of_order_is_decided_in_this_method": false}, "notes_on_the_results": {"notes": ["In the calculated order, spins are opposed in all of the Pu–Pu pairs at 7.37 Å and in all at 7.54 Å. The real crystal's pattern can be another.", "It isn't an altermagnet, since a translation takes one spin's atoms to the other's, which makes the two spins' bands the same at every k-point. None of the orders that were searched is one.", "The remaining notes are on the crystal's structure and ground state.", "The magnetic order is undecided, since the lowest states are too close to rank with confidence. The spins lie 7.4 Å or more apart and hardly couple, so they would be paramagnetic at all but the lowest temperatures."]}}